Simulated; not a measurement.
{"formula": "LaYO3", "space_group": "C2", "property": "electric field gradients and quadrupole couplings", "method": {"name": "r²SCAN", "program": "dft", "known_error": "In our tests on 74 crystals, 83 quadrupole couplings of various elements lay typically 10% from the measured ones, and within 25% four times in five, though small ones can be far off."}, "notes": ["The gradients are for atoms at rest. Vzz is the tensor's principal value of largest size. A coupling is the size of eQVzz/h, for the isotope's tabulated quadrupole moment Q (Stone, IAEA, INDC(NDS)-0833, 2021). A site's number counts its element's sites in the structure's order.", "The remaining notes are on the crystal's structure and ground state.", "The gap in r²SCAN is typically 20 to 30% too narrow, by our tests."], "caution": "Some of these results are doubtful; see the notes after them.", "structure": {"cell": {"a": 15.567, "b": 10.954, "c": 11.018, "beta": 134.92}, "sites": [["La", "2a", 0, 0, 0], ["La", "2a", 0, 0.4953, 0], ["La", "4c", 0.0269, 0.7777, 0.7741], ["La", "4c", 0.0336, 0.278, 0.2872], ["La", "4c", 0.2481, 0.0284, 0.9665], ["Y", "2b", 0, 0.0614, 0.5], ["Y", "2b", 0, 0.559, 0.5], ["Y", "4c", 0.2437, 0.7788, 0.7382], ["Y", "4c", 0.2484, 0.2778, 0.7458], ["Y", "4c", 0.2487, 0.5279, 0.5343], ["O", "4c", 0.1081, 0.9092, 0.6978], ["O", "4c", 0.1137, 0.411, 0.5221], ["O", "4c", 0.1156, 0.6517, 0.0206], ["O", "4c", 0.1182, 0.1801, 0.7449], ["O", "4c", 0.1216, 0.1498, 0.2201], ["O", "4c", 0.122, 0.6713, 0.4853], ["O", "4c", 0.1276, 0.3681, 0.995], ["O", "4c", 0.1301, 0.8788, 0.2712], ["O", "4c", 0.1473, 0.6387, 0.769], ["O", "4c", 0.1534, 0.1329, 0.5233], ["O", "4c", 0.1536, 0.9119, 0.0278], ["O", "4c", 0.1591, 0.4181, 0.2934]], "relaxed_in": "r²SCAN", "starting_structure": "a guess, made by putting other elements into another crystal's structure, and relaxing or resizing it with learned potentials"}, "values": {"sites": {"La1": {"Vzz_1e21_V_per_m2": -17.8, "asymmetry": 0.47, "Vzz_axis": "at 45° to its shortest bond (to O)", "isotope": "139La", "quadrupole_coupling_size_MHz": 88.7, "highest_NQR_line_MHz": 18.6}, "La2": {"Vzz_1e21_V_per_m2": -14.8, "asymmetry": 0.85, "Vzz_axis": "at 48° to its shortest bond (to O)", "isotope": "139La", "quadrupole_coupling_size_MHz": 73.9, "highest_NQR_line_MHz": 14.6}, "La3": {"Vzz_1e21_V_per_m2": -15.8, "asymmetry": 0.79, "Vzz_axis": "at 41° to its shortest bond (to O)", "isotope": "139La", "quadrupole_coupling_size_MHz": 78.5, "highest_NQR_line_MHz": 15.7}, "La4": {"Vzz_1e21_V_per_m2": -14.8, "asymmetry": 0.76, "Vzz_axis": "at 39° to its shortest bond (to O)", "isotope": "139La", "quadrupole_coupling_size_MHz": 74.0, "highest_NQR_line_MHz": 14.9}, "La5": {"Vzz_1e21_V_per_m2": 14.9, "asymmetry": 0.77, "Vzz_axis": "at 78° to its shortest bond (to O)", "isotope": "139La", "quadrupole_coupling_size_MHz": 74.3, "highest_NQR_line_MHz": 14.9}, "Y1": {"Vzz_1e21_V_per_m2": 7.87, "asymmetry": 0.98}, "Y2": {"Vzz_1e21_V_per_m2": -7.86, "asymmetry": 0.38}, "Y3": {"Vzz_1e21_V_per_m2": 11.7, "asymmetry": 0.27}, "Y4": {"Vzz_1e21_V_per_m2": 11.8, "asymmetry": 0.26}, "Y5": {"Vzz_1e21_V_per_m2": -5.1, "asymmetry": 0.54}, "O1": {"Vzz_1e21_V_per_m2": 1.53, "asymmetry": 0.7, "isotope": "17O", "quadrupole_coupling_size_MHz": 0.947, "highest_NQR_line_MHz": 0.263}, "O2": {"Vzz_1e21_V_per_m2": 1.19, "asymmetry": 0.62, "isotope": "17O", "quadrupole_coupling_size_MHz": 0.734, "highest_NQR_line_MHz": 0.207}, "O3": {"Vzz_1e21_V_per_m2": 1.73, "asymmetry": 0.33, "isotope": "17O", "quadrupole_coupling_size_MHz": 1.07, "highest_NQR_line_MHz": 0.315}, "O4": {"Vzz_1e21_V_per_m2": 1.5, "asymmetry": 0.87, "isotope": "17O", "quadrupole_coupling_size_MHz": 0.929, "highest_NQR_line_MHz": 0.251}, "O5": {"Vzz_1e21_V_per_m2": 1.35, "asymmetry": 0.76, "isotope": "17O", "quadrupole_coupling_size_MHz": 0.835, "highest_NQR_line_MHz": 0.23}, "O6": {"Vzz_1e21_V_per_m2": -1.8, "asymmetry": 0.9, "isotope": "17O", "quadrupole_coupling_size_MHz": 1.11, "highest_NQR_line_MHz": 0.3}, "O7": {"Vzz_1e21_V_per_m2": 1.71, "asymmetry": 0.15, "isotope": "17O", "quadrupole_coupling_size_MHz": 1.06, "highest_NQR_line_MHz": 0.316}, "O8": {"Vzz_1e21_V_per_m2": 1.71, "asymmetry": 0.56, "isotope": "17O", "quadrupole_coupling_size_MHz": 1.06, "highest_NQR_line_MHz": 0.301}, "O9": {"Vzz_1e21_V_per_m2": 2.05, "asymmetry": 0.41, "isotope": "17O", "quadrupole_coupling_size_MHz": 1.27, "highest_NQR_line_MHz": 0.37}, "O10": {"Vzz_1e21_V_per_m2": 2.26, "asymmetry": 0.92, "isotope": "17O", "quadrupole_coupling_size_MHz": 1.4, "highest_NQR_line_MHz": 0.375}, "O11": {"Vzz_1e21_V_per_m2": 1.87, "asymmetry": 0.07, "isotope": "17O", "quadrupole_coupling_size_MHz": 1.16, "highest_NQR_line_MHz": 0.347}, "O12": {"Vzz_1e21_V_per_m2": 1.82, "asymmetry": 0.88, "isotope": "17O", "quadrupole_coupling_size_MHz": 1.13, "highest_NQR_line_MHz": 0.304}}}, "ground_state": {"method": "r²SCAN", "program": "dft", "energy_above_hull_meV_per_atom": 29, "magnetic_order": "none"}, "notes_on_the_results": {"notes": ["Where the asymmetry is near 1, Vzz's sign and axis say little.", "The remaining notes are on the crystal's structure and ground state.", "Another structure of this formula, one from the Materials Project in space group Pnma, lies 13 meV per atom below the crystal."]}, "run_times": {"this_property": ["r²SCAN single point with electric field gradients (40 atoms, 4×4×4 k-mesh): 32 s on 16 vCPUs (AMD EPYC)."]}}